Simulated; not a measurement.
{"material": "amorphous Si₅₃Al₄₇ oxynitride with 18% N", "family": "silicate glasses and oxynitrides", "design": {"base": "Si", "second": "Al", "second_percent": 47, "third": null, "third_percent": 0, "fourth": null, "fourth_percent": 0, "nitrogen": 18}, "nominal_atomic_percent": {"Al": 17.94, "N": 11.13, "O": 50.69, "Si": 20.23}, "method": "One cell of this glass, which learned potentials quenched from the melt and DFT then relaxed. One cell's values scatter about the glass's. Springs kept the hot anions from pairing. So fast a quench leaves more disorder than a real glass has, and the composition may really crystallise or unmix. VASP then calculated the cells in r²SCAN+rVV10 at one k-point, without spin. A cell counts as relaxed if no force is over 0.15 eV/Å. A learned potential proposes how the ions follow a strain or a field, and directions in which it slides are pinned. That can leave one cell's modulus a fifth too high. The moduli are Voigt's averages, an upper bound. Neighbours are counted within 1.32 times the cation's usual distance to its three nearest anions, and their means are over the cations. The mean bond length averages each kind of bond's median. The formation energy is from the elements' crystals and molecules, whose runs had their own cutoff and k-meshes, with no correction. The electrons' responses are plain r²SCAN's. The spectrum is of independent electrons on a finer mesh, with the empty bands raised by HSE06's shift. Tauc's line is fitted where α is 30,000 to 200,000 per cm, and no gap is given where it ends well below the cells' lowest transitions. The index is at 633 nm, from ε∞ in a finite field, with that spectrum's dispersion.", "check_against_measurements": {"summary": "Against measurements on dense films and bulk glasses of oxides and oxynitrides, this method's mean error, and its root-mean-square error in a change, were: density 1% low and 5% (45 cases); Young's modulus 18% low and 21% (29 cases); index 1% high and 3% (34 cases); dielectric constant κ 3% low and 37% (76 cases); Tauc gap 13% low and 23% (31 cases, and 1 with no value). Over amorphous materials of all sorts, they were 1% high and 2% for 50 bond lengths, and 1% high and 13% for 53 coordination numbers. No formation energy or thermal conductivity was compared.", "properties": {"density": {"bar": "met", "least_change_taken_as_resolved": "12%"}, "Young's modulus": {"bar": "missed, with an error in a change of 21% (23% among films), against a bar of 11% and 64% for predicting no change", "least_change_taken_as_resolved": "26%"}, "refractive index": {"bar": "missed, with an error in a change of 4.1% among films, against a bar of 3.5% and 19% for predicting no change", "least_change_taken_as_resolved": "7%"}, "dielectric constant κ": {"bar": "missed, with an error in a change of 37% (45% among films), against a bar of 15% and 90% for predicting no change", "least_change_taken_as_resolved": "45%"}, "Tauc gap": {"bar": "missed, with an error in a change of 23%, against a bar of 9% and 39% for predicting no change", "least_change_taken_as_resolved": "26%"}, "mean bond length": {"bar": "missed, with an error in a change of 2.7% among films, against a bar of 2% and 22% for predicting no change", "least_change_taken_as_resolved": "4%"}, "mean coordination number": {"bar": "missed, with an error in a change of 13% (15% among films), against a bar of 10% and 69% for predicting no change", "least_change_taken_as_resolved": "17%"}}}, "atoms_in_the_cell": {"Al": 17, "N": 11, "O": 49, "Si": 20}, "density_g_per_cm3": 2.664, "youngs_modulus_gpa": 115.089, "mean_coordination": 4.108, "mean_bond_length_angstrom": 1.726, "formation_energy_ev_per_atom": -2.638, "static_dielectric_constant": 6.312, "refractive_index": 1.638, "tauc_gap_ev": 5.835, "bulk_modulus_gpa": 76.885, "shear_modulus_gpa": 46.017, "electronic_dielectric_constant": 2.641, "hse06_gap_between_levels_at_gamma_ev": 5.064, "failures": [], "structure_from_the_learned_potential": {"cubic_cell_side_angstrom": 10.693, "positions_angstrom": {"Al": [[7.914, 7.387, 0.114], [3.771, 5.676, 8.981], [3.759, 0.739, 4.938], [5.182, 5.494, 0.763], [9.88, 2.874, 5.438], [5.92, 5.575, 3.721], [1.409, 1.035, 1.076], [8.251, 4.722, 0.493], [5.528, 2.695, 2.376], [6.633, 0.861, 4.156], [7.977, 7.462, 2.603], [9.306, 10.526, 7.01], [0.34, 8.399, 6.076], [6.383, 1.685, 7.081], [2.234, 3.388, 7.958], [7.63, 0.713, 9.051], [7.215, 3.783, 5.619]], "N": [[4.694, 1.869, 0.961], [9.179, 4.342, 9.581], [7.914, 8.73, 1.32], [3.634, 7.476, 6.157], [3.296, 2.355, 9.081], [4.834, 1.237, 3.521], [4.12, 4.538, 10.363], [6.756, 5.722, 10.494], [3.224, 4.9, 7.288], [1.254, 0.6, 10.024], [0.987, 7.032, 7.144]], "O": [[7.632, 0.275, 7.28], [3.629, 7.715, 3.326], [1.479, 8.424, 4.76], [4.771, 0.878, 6.481], [10.099, 1.218, 6.036], [5.447, 4.519, 2.299], [9.381, 2.829, 3.828], [0.787, 3.484, 5.673], [7.532, 2.497, 8.432], [4.842, 5.404, 5.049], [1.598, 3.975, 3.103], [7.754, 7.565, 9.056], [2.023, 5.65, 5.018], [7.177, 9.968, 4.643], [2.014, 0.947, 5.031], [7.086, 2.076, 2.912], [0.182, 2.096, 1.809], [5.76, 0.801, 8.705], [9.171, 8.914, 6.201], [1.054, 4.18, 8.865], [0.091, 6.473, 9.739], [0.637, 8.824, 9.177], [1.571, 1.669, 7.503], [7.718, 0.403, 0.023], [0.378, 4.618, 0.78], [7.338, 4.866, 4.342], [2.655, 6.966, 9.204], [5.64, 3.5, 6.627], [4.59, 7.13, 0.958], [5.279, 9.122, 7.674], [2.275, 2.778, 0.842], [6.563, 7.735, 6.003], [3.307, 3.325, 5.163], [9.534, 0.045, 8.778], [7.107, 2.001, 5.45], [7.328, 5.13, 7.829], [8.47, 3.254, 1.312], [3.898, 9.726, 4.88], [8.532, 7.67, 4.19], [8.6, 6.233, 1.426], [10.132, 10.029, 0.574], [8.84, 0.554, 2.38], [0.598, 10.022, 6.796], [4.937, 9.657, 1.924], [8.816, 3.715, 6.597], [3.204, 10.417, 8.333], [2.648, 0.249, 1.974], [6.148, 7.211, 2.961], [5.301, 6.605, 8.177]], "Si": [[1.892, 4.082, 4.672], [1.132, 7.333, 8.83], [4.245, 0.49, 2.01], [8.562, 10.258, 1.101], [1.039, 3.476, 1.68], [3.74, 2.904, 10.626], [7.781, 8.602, 5.256], [1.0, 0.782, 6.214], [2.388, 6.317, 6.469], [2.364, 0.992, 8.877], [8.344, 3.898, 8.218], [8.724, 2.209, 2.495], [6.817, 6.256, 8.871], [0.028, 10.177, 9.772], [5.162, 7.75, 6.861], [4.336, 4.282, 6.045], [3.094, 8.373, 4.726], [0.05, 4.863, 9.876], [4.791, 8.053, 2.245], [4.728, 10.596, 7.845]]}}, "structure_relaxed_by_dft": {"cubic_cell_side_angstrom": 10.687, "positions_angstrom": {"Al": [[7.903, 7.377, 0.117], [3.764, 5.681, 8.977], [3.755, 0.743, 4.93], [5.181, 5.486, 0.763], [9.874, 2.876, 5.438], [5.928, 5.57, 3.715], [1.395, 1.011, 1.079], [8.245, 4.715, 0.493], [5.527, 2.691, 2.375], [6.629, 0.866, 4.162], [7.998, 7.45, 2.605], [9.297, 10.527, 7.009], [0.328, 8.392, 6.071], [6.373, 1.69, 7.078], [2.227, 3.384, 7.949], [7.619, 0.724, 9.048], [7.209, 3.791, 5.623]], "N": [[4.692, 1.872, 0.961], [9.175, 4.34, 9.578], [7.915, 8.72, 1.323], [3.629, 7.466, 6.151], [3.294, 2.355, 9.07], [4.836, 1.24, 3.52], [4.116, 4.541, 10.354], [6.757, 5.713, 10.481], [3.221, 4.897, 7.286], [1.258, 0.596, 10.014], [0.971, 7.025, 7.14]], "O": [[7.623, 0.284, 7.276], [3.639, 7.715, 3.325], [1.471, 8.405, 4.757], [4.767, 0.884, 6.472], [10.086, 1.223, 6.037], [5.446, 4.515, 2.301], [9.384, 2.827, 3.828], [0.791, 3.475, 5.672], [7.518, 2.505, 8.429], [4.85, 5.391, 5.043], [1.621, 3.952, 3.096], [7.74, 7.571, 9.051], [2.016, 5.642, 5.014], [7.17, 9.96, 4.633], [2.01, 0.953, 5.015], [7.084, 2.086, 2.917], [0.179, 2.085, 1.81], [5.751, 0.8, 8.703], [9.16, 8.913, 6.207], [1.058, 4.184, 8.857], [0.092, 6.47, 9.747], [0.612, 8.82, 9.165], [1.57, 1.669, 7.49], [7.718, 0.411, 0.027], [0.387, 4.609, 0.782], [7.35, 4.872, 4.343], [2.649, 6.971, 9.184], [5.635, 3.496, 6.637], [4.603, 7.127, 0.954], [5.282, 9.117, 7.667], [2.274, 2.76, 0.826], [6.559, 7.722, 6.0], [3.315, 3.318, 5.161], [9.524, 0.055, 8.773], [7.102, 2.011, 5.449], [7.326, 5.135, 7.813], [8.479, 3.248, 1.307], [3.887, 9.724, 4.892], [8.542, 7.663, 4.197], [8.59, 6.221, 1.425], [10.131, 10.048, 0.584], [8.832, 0.548, 2.393], [0.596, 10.017, 6.787], [4.94, 9.655, 1.927], [8.814, 3.713, 6.595], [3.197, 10.406, 8.313], [2.646, 0.246, 1.979], [6.158, 7.205, 2.961], [5.288, 6.6, 8.175]], "Si": [[1.897, 4.072, 4.668], [1.118, 7.331, 8.824], [4.245, 0.496, 2.01], [8.555, 10.249, 1.107], [1.049, 3.461, 1.673], [3.746, 2.906, 10.611], [7.775, 8.595, 5.259], [0.997, 0.783, 6.201], [2.375, 6.314, 6.467], [2.365, 0.991, 8.865], [8.341, 3.901, 8.214], [8.721, 2.205, 2.497], [6.809, 6.254, 8.863], [0.024, 10.177, 9.767], [5.153, 7.743, 6.857], [4.333, 4.283, 6.051], [3.089, 8.367, 4.723], [0.051, 4.858, 9.874], [4.803, 8.05, 2.243], [4.724, 10.59, 7.835]]}}, "run_times": ["melt and quench on the learned potential PET-MAD-S 1.6 (with VASP's single points, to correct its pressure), 6 runs (97 to 102 atoms): 5,335 to 7,979 s each on 4 vCPUs (AMD EPYC).", "r²SCAN+rVV10 relaxation in VASP, 6 runs (97 to 102 atoms): 202 to 482 s each on 16 vCPUs (AMD EPYC, Intel Xeon).", "r²SCAN response to a field in VASP, 4 runs (97 to 102 atoms): 659 to 1,194 s each on 16 vCPUs (AMD EPYC).", "r²SCAN+rVV10 force constants in VASP, 4 runs (97 to 102 atoms): 360 to 800 s each on 16 vCPUs (AMD EPYC, Intel Xeon).", "r²SCAN+rVV10 elastic constants in VASP, 6 runs (97 to 102 atoms): 578 to 1,624 s each on 16 vCPUs (AMD EPYC, Intel Xeon).", "HSE06 levels in VASP, 4 runs (97 to 102 atoms): 79 to 144 s each on 16 vCPUs (AMD EPYC, Intel Xeon).", "r²SCAN optical spectrum in VASP, 4 runs (97 to 102 atoms): 404 to 691 s each on 16 vCPUs (AMD EPYC)."]}